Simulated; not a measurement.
{"formula": "C12H12Br2CdN2O2", "space_group": "P-1", "property": "point defect", "of": {"defect": "F on O's site"}, "method": {"name": "HSE06 supercell at one k-point, with the atoms held where r²SCAN+rVV10 left them after a search in PBEsol, and corrected for its size", "program": "VASP 6.6.1, with our DFT code for the band gap and the permittivities, and pydefect 0.10.1 for the correction"}, "notes": ["Charges from +1 to −1 were calculated, in a supercell of 124 atoms whose images lie 10.7 Å apart. There, at one mean-value k-point, away from Γ, VASP relaxed twelve defect structures with PBEsol, and then, with r²SCAN+rVV10, the best at each charge that the defect held. A relaxation stops, often at its first step in the second functional, once it is predicted to gain under 4 meV more in the first or 8 meV in the second, and that gain is counted. One that runs out of steps may have up to 50 meV left. The size correction (after Kumagai and Oba) uses a static permittivity of 4.1 to 5.9 by axis.", "The remaining notes are on the crystal's structure and ground state.", "The gap in r²SCAN+rVV10 is typically 20 to 30% too narrow, by our tests."], "caution": "Some of these results are doubtful; see the notes after them.", "values": {"host_band_gap_eV": 3.48, "stable_charges": [1, 0, -1], "transition_levels": [{"charges": "+1/0", "above_valence_band_eV": 2.06, "below_conduction_band_eV": 1.42}, {"charges": "0/-1", "above_valence_band_eV": 2.1, "below_conduction_band_eV": 1.37}]}, "structure": {"cell": {"a": 4.011, "b": 7.966, "c": 9.972, "alpha": 83.56, "beta": 83.28, "gamma": 84.32}, "sites": [["N", "2i", 0.0224, 0.2136, 0.7972], ["H", "2i", 0.0359, 0.6003, 0.0653], ["H", "2i", 0.0717, 0.909, 0.6873], ["H", "2i", 0.1689, 0.4154, 0.332], ["H", "2i", 0.1951, 0.5907, 0.7535], ["H", "2i", 0.3896, 0.6125, 0.1505], ["H", "2i", 0.3374, 0.7063, 0.5263], ["Cd", "1a", 0, 0, 0], ["C", "2i", 0.0242, 0.508, 0.7216], ["C", "2i", 0.1151, 0.6182, 0.1634], ["C", "2i", 0.1921, 0.2382, 0.6802], ["C", "2i", 0.264, 0.9472, 0.6072], ["C", "2i", 0.3555, 0.1132, 0.5914], ["C", "2i", 0.409, 0.8349, 0.5164], ["O", "2i", 0.2161, 0.4004, 0.6263], ["Br", "2i", 0.4208, 0.188, 0.1024]], "relaxed_in": "r²SCAN+rVV10", "starting_structure": "a measured one from the Crystallography Open Database"}, "ground_state": {"method": "r²SCAN+rVV10", "program": "our DFT code", "energy_above_hull_meV_per_atom": 217, "magnetic_order": "none"}, "notes_on_the_results": {"notes": ["VASP then ran HSE06 on three of the defect's structures and on the perfect cell, with the atoms held. Those are the states that were stable in r²SCAN or might become so, and the hybrid hasn't tested any other charge. The valence-band top is the perfect cell's highest level, moved by r²SCAN's step from its k-point to the true top, and the gap of 3.5 eV is HSE06's by our DFT code.", "As the Fermi level rises through the gap, the defect's charge goes from +1 to 0, then −1. (+1/0) lies 2.06 eV above the valence-band top and 1.42 eV below the conduction-band bottom. (0/−1) lies 2.10 eV above the valence-band top and 1.37 eV below the conduction-band bottom.", "Counting from the valence-band top, the study from r²SCAN+rVV10's energies, in the same gap, has (+1/0) at 1.88 eV; (0/−1) at 2.10 eV.", "At a charge of +1, it has 1 C at 1.41 Å, where O had 2 C at 1.35 to 1.45 Å (of which 1 C is now 2.60 Å away), and lies 0.7 Å off the site. At a charge of 0, with one unpaired electron and 59% of the atoms' spin on four C, it has 1 C at 1.42 Å, where O had 2 C at 1.35 to 1.45 Å (of which 1 C is now 2.61 Å away), and lies 0.9 Å off the site, and 2 H atoms have moved 0.8 to 1.0 Å off their sites. At a charge of −1, it has 4 H at 1.84 to 2.21 Å, where O had 2 C at 1.35 to 1.45 Å (of which 2 C are now 2.81 to 3.49 Å away), and lies 2.2 Å off the site, and 2 H atoms have moved 1.2 Å towards the defect's site.", "At a charge of +1 at least one starting structure didn't settle, or rearranged the whole cell, and is left out.", "At a charge of −1 it has moved so far that it is really an interstitial beside a vacancy. Only the nearest neighbours are listed, so longer bonds may be left out.", "The charge 0 is stable by only 0.02 eV, which is within this method's error, so it may not be stable at all. HSE06 often makes so wide a gap too narrow, by a few tenths of an eV or, in the widest, by over 2 eV, so levels may lie further from one edge or both than is given, and one just inside the true gap may be missed."], "on_the_method": {"known_error": "Twenty donors' levels were 0.13 eV from measured ones on average, but the eight deeper than 0.1 eV were 0.3 off and the worst 1.2."}}, "run_times": {"this_property": ["Our DFT code, r²SCAN single point, 2 runs (31 atoms): 7 s (36 k-points) and 19 s (144 k-points) on 16 vCPUs (AMD EPYC).", "Our DFT code, r²SCAN single point with band energies, 3 runs (31 atoms, 36 k-points): from 6 s (bands at 15 k-points) to 15 s (bands at 114 k-points) on 16 vCPUs (AMD EPYC), summing to 30 s.", "Our DFT code, HSE06 single point with band energies (31 atoms, 36 k-points, bands at 2 k-points): 3.4 min on 16 vCPUs (AMD EPYC).", "Our DFT code, r²SCAN single point with band energies (31 atoms, 64 k-points, bands at 4 k-points): 8 s on 16 vCPUs (AMD EPYC).", "Our DFT code, r²SCAN DFPT Γ-point phonons, permittivity and Born charges with their ground state (31 atoms, 56 k-points, further k-points of its own for the field's response): 85 s on 16 vCPUs (AMD EPYC).", "pydefect, finite-size charge corrections, 16 runs: 2 to 3 s each on 4 vCPUs (AMD EPYC), summing to 39 s.", "Its runs, timed or not, include those on the perfect crystal, and the semilocal search for the defect's structures."]}}